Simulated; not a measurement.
{"series": "AlN with 8 X on cation sites and 8 Hf on cation sites, in a cell of 48 formula units, as a film at 0% strain", "what_changes": "the element X", "about": "These values are gathered from the members' own records, and the series may have further members that aren't given here. A pair of members is compared in the methods that have both. The methods disagree on it if two put it in opposite orders, each by more than any stated margin, and it's otherwise too close to tell if one is within that margin. Signs are counted likewise. A percentage is null where the mean size is within the margin. Agreement between methods doesn't show that they're right.", "quantities": [{"quantity": "the wurtzite phase's gap, in eV", "methods_and_checks": ["DFT, from structures that the learned potential PET-MAD proposed. Each semilocal functional has its own relaxations, and any other method is a single point on those of r²SCAN+rVV10. A film is a bulk cell, strained from its own composition's stress-free wurtzite phase. The gap counts a defect's level. The nearest checks against measurements follow. The HSE06 gap, against AlScN, AlBN, AlYN and ZnMgO films: 12% off on 13 values (mark 10%); the changes are 39% off; 7 of 8 go the right way. This missed our marks."], "members": [{"member": "Mg", "r²SCAN+rVV10": 2.66, "r²SCAN": 2.68, "PBEsol": 2.26, "LDA": 2.22, "HSE06": 3.47}, {"member": "Ca", "r²SCAN+rVV10": 2.15, "r²SCAN": 2.18, "PBEsol": 1.79, "LDA": 1.73, "HSE06": 2.94}, {"member": "Zn", "r²SCAN+rVV10": 2.39, "r²SCAN": 2.43, "PBEsol": 2.02, "LDA": 1.98, "HSE06": 3.2}], "agreement": {"margin": 0.03, "all methods": {"on_each_member's_sign": {"agree": 3, "disagree": 0}, "on_each_pair's_order": {"agree": 3, "disagree": 0}}, "r²SCAN against r²SCAN+rVV10": {"on_each_member's_sign": {"agree": 3, "disagree": 0}, "on_each_pair's_order": {"agree": 3, "disagree": 0}, "mean_difference": 0.03, "mean_absolute_difference_as_percent_of_the_mean_size": 1.3, "mean_absolute_difference_in_changes_between_members_as_percent_of_their_mean_size": 3.9}, "PBEsol against r²SCAN+rVV10": {"on_each_member's_sign": {"agree": 3, "disagree": 0}, "on_each_pair's_order": {"agree": 3, "disagree": 0}, "mean_difference": -0.377, "mean_absolute_difference_as_percent_of_the_mean_size": 15.7, "mean_absolute_difference_in_changes_between_members_as_percent_of_their_mean_size": 7.8}, "LDA against r²SCAN+rVV10": {"on_each_member's_sign": {"agree": 3, "disagree": 0}, "on_each_pair's_order": {"agree": 3, "disagree": 0}, "mean_difference": -0.423, "mean_absolute_difference_as_percent_of_the_mean_size": 17.6, "mean_absolute_difference_in_changes_between_members_as_percent_of_their_mean_size": 5.9}, "HSE06 against r²SCAN+rVV10": {"on_each_member's_sign": {"agree": 3, "disagree": 0}, "on_each_pair's_order": {"agree": 3, "disagree": 0}, "mean_difference": 0.803, "mean_absolute_difference_as_percent_of_the_mean_size": 33.5, "mean_absolute_difference_in_changes_between_members_as_percent_of_their_mean_size": 3.9}}}, {"quantity": "the barrier to uniform reversal by the layered hexagonal structure, in meV per formula unit", "methods_and_checks": ["DFT, from structures that the learned potential PET-MAD proposed. Each semilocal functional has its own relaxations, and any other method is a single point on those of r²SCAN+rVV10. A film is a bulk cell, strained from its own composition's stress-free wurtzite phase. A barrier is its top over the starting state, so it leaves out the larger climb from any lower structure on the way. Barriers have no measured values. The nearest checks against measurements follow, for r²SCAN+rVV10. The steepest slope of a uniform reversal's energy against its polarisation, in stress-free cells, against alloy films' coercive fields: 4.0 times as large on 9 values (mark 50%). This missed our marks. In clamped AlScN it's 6 times. Films switch by nuclei and moving walls. That slope's relative changes, against those of coercive fields: the changes are 39% off; 12 of 14 go the right way. This met our marks."], "members": [{"member": "Mg", "r²SCAN+rVV10": 254.7, "r²SCAN": 263.4, "PBEsol": 222.7, "LDA": 221.1, "HSE06": 257.6}, {"member": "Ca", "r²SCAN+rVV10": 312.3, "r²SCAN": 320.4, "PBEsol": 273.0, "LDA": 271.3, "HSE06": 316.1}, {"member": "Zn", "r²SCAN+rVV10": 316.9, "r²SCAN": 322.2, "PBEsol": 284.2, "LDA": 290.0, "HSE06": 322.0}], "agreement": {"margin": 2.0, "all methods": {"on_each_member's_sign": {"agree": 3, "disagree": 0}, "on_each_pair's_order": {"agree": 2, "disagree": 0, "too_close_to_tell": 1}}, "r²SCAN against r²SCAN+rVV10": {"on_each_member's_sign": {"agree": 3, "disagree": 0}, "on_each_pair's_order": {"agree": 2, "disagree": 0, "too_close_to_tell": 1}, "mean_difference": 7.37, "mean_absolute_difference_as_percent_of_the_mean_size": 2.5, "mean_absolute_difference_in_changes_between_members_as_percent_of_their_mean_size": 5.5}, "PBEsol against r²SCAN+rVV10": {"on_each_member's_sign": {"agree": 3, "disagree": 0}, "on_each_pair's_order": {"agree": 3, "disagree": 0}, "mean_difference": -34.7, "mean_absolute_difference_as_percent_of_the_mean_size": 11.8, "mean_absolute_difference_in_changes_between_members_as_percent_of_their_mean_size": 11.7}, "LDA against r²SCAN+rVV10": {"on_each_member's_sign": {"agree": 3, "disagree": 0}, "on_each_pair's_order": {"agree": 3, "disagree": 0}, "mean_difference": -33.8, "mean_absolute_difference_as_percent_of_the_mean_size": 11.5, "mean_absolute_difference_in_changes_between_members_as_percent_of_their_mean_size": 22.7}, "HSE06 against r²SCAN+rVV10": {"on_each_member's_sign": {"agree": 3, "disagree": 0}, "on_each_pair's_order": {"agree": 3, "disagree": 0}, "mean_difference": 3.93, "mean_absolute_difference_as_percent_of_the_mean_size": 1.3, "mean_absolute_difference_in_changes_between_members_as_percent_of_their_mean_size": 3.5}}}, {"quantity": "the barrier on the lowest free path found, in meV per formula unit", "methods_and_checks": ["DFT, from structures that the learned potential PET-MAD proposed. Each semilocal functional has its own relaxations, and any other method is a single point on those of r²SCAN+rVV10. A film is a bulk cell, strained from its own composition's stress-free wurtzite phase. A barrier is its top over the starting state, so it leaves out the larger climb from any lower structure on the way. On a free path the rows of atoms needn't reverse in step, so its barrier depends on the cell's size. The main method is r²SCAN+rVV10. The other methods have only the saddle that is highest in the main one. Barriers have no measured values. The nearest checks against measurements follow, for r²SCAN+rVV10. The steepest slope of a uniform reversal's energy against its polarisation, in stress-free cells, against alloy films' coercive fields: 4.0 times as large on 9 values (mark 50%). This missed our marks. In clamped AlScN it's 6 times. Films switch by nuclei and moving walls. That slope's relative changes, against those of coercive fields: the changes are 39% off; 12 of 14 go the right way. This met our marks."], "members": [{"member": "Mg", "r²SCAN+rVV10": 64.4, "r²SCAN": 62.0, "PBEsol": 63.0, "LDA": 64.8, "HSE06": 61.0}, {"member": "Ca", "r²SCAN+rVV10": 39.5, "r²SCAN": 36.7, "PBEsol": 39.1, "LDA": 41.4, "HSE06": 34.7}, {"member": "Zn", "r²SCAN+rVV10": 74.5, "r²SCAN": 71.4, "PBEsol": 72.2, "LDA": 74.9, "HSE06": 70.1}], "agreement": {"margin": 2.0, "all methods": {"on_each_member's_sign": {"agree": 3, "disagree": 0}, "on_each_pair's_order": {"agree": 3, "disagree": 0}}, "r²SCAN against r²SCAN+rVV10": {"on_each_member's_sign": {"agree": 3, "disagree": 0}, "on_each_pair's_order": {"agree": 3, "disagree": 0}, "mean_difference": -2.77, "mean_absolute_difference_as_percent_of_the_mean_size": 4.7, "mean_absolute_difference_in_changes_between_members_as_percent_of_their_mean_size": 2.0}, "PBEsol against r²SCAN+rVV10": {"on_each_member's_sign": {"agree": 3, "disagree": 0}, "on_each_pair's_order": {"agree": 3, "disagree": 0}, "mean_difference": -1.37, "mean_absolute_difference_as_percent_of_the_mean_size": 2.3, "mean_absolute_difference_in_changes_between_members_as_percent_of_their_mean_size": 5.4}, "LDA against r²SCAN+rVV10": {"on_each_member's_sign": {"agree": 3, "disagree": 0}, "on_each_pair's_order": {"agree": 3, "disagree": 0}, "mean_difference": 0.9, "mean_absolute_difference_as_percent_of_the_mean_size": 1.5, "mean_absolute_difference_in_changes_between_members_as_percent_of_their_mean_size": 4.3}, "HSE06 against r²SCAN+rVV10": {"on_each_member's_sign": {"agree": 3, "disagree": 0}, "on_each_pair's_order": {"agree": 3, "disagree": 0}, "mean_difference": -4.2, "mean_absolute_difference_as_percent_of_the_mean_size": 7.1, "mean_absolute_difference_in_changes_between_members_as_percent_of_their_mean_size": 4.0}}}, {"quantity": "the polarisation that reverses by the layered hexagonal structure, in μC/cm²", "methods_and_checks": ["DFT, from structures that the learned potential PET-MAD proposed. Each semilocal functional has its own relaxations, and any other method is a single point on those of r²SCAN+rVV10. A film is a bulk cell, strained from its own composition's stress-free wurtzite phase. The nearest checks against measurements follow, for r²SCAN+rVV10. The polarisation, against the remanent one of AlScN, AlBN, AlYN, AlGdN, GaScN and ZnMgO films: 7% off on 15 values (mark 10%); the changes are 37% off; 6 of 6 go the right way. This met our marks."], "members": [{"member": "Mg", "r²SCAN+rVV10": 116.4, "r²SCAN": 116.7, "PBEsol": 115.2, "LDA": 116.4}, {"member": "Ca", "r²SCAN+rVV10": 112.2, "r²SCAN": 112.4, "PBEsol": 111.3, "LDA": 112.3}, {"member": "Zn", "r²SCAN+rVV10": 120.5, "r²SCAN": 120.6, "PBEsol": 119.6, "LDA": 121.2}], "agreement": {"margin": 0.3, "all methods": {"on_each_member's_sign": {"agree": 3, "disagree": 0}, "on_each_pair's_order": {"agree": 3, "disagree": 0}}, "r²SCAN against r²SCAN+rVV10": {"on_each_member's_sign": {"agree": 3, "disagree": 0}, "on_each_pair's_order": {"agree": 3, "disagree": 0}, "mean_difference": 0.2, "mean_absolute_difference_as_percent_of_the_mean_size": 0.2, "mean_absolute_difference_in_changes_between_members_as_percent_of_their_mean_size": 2.4}, "PBEsol against r²SCAN+rVV10": {"on_each_member's_sign": {"agree": 3, "disagree": 0}, "on_each_pair's_order": {"agree": 3, "disagree": 0}, "mean_difference": -1.0, "mean_absolute_difference_as_percent_of_the_mean_size": 0.9, "mean_absolute_difference_in_changes_between_members_as_percent_of_their_mean_size": 3.6}, "LDA against r²SCAN+rVV10": {"on_each_member's_sign": {"agree": 3, "disagree": 0}, "on_each_pair's_order": {"agree": 3, "disagree": 0}, "mean_difference": 0.267, "mean_absolute_difference_as_percent_of_the_mean_size": 0.2, "mean_absolute_difference_in_changes_between_members_as_percent_of_their_mean_size": 8.4}}}]}